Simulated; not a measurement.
{"formula": "Ba3EuBr4F4", "space_group": "P4mm", "property": "Mössbauer parameters", "of": {"nucleus": "151Eu"}, "method": {"name": "r²SCAN+rVV10", "program": "dft", "known_error": "In our tests its isomer shifts missed 26 measured ones by 1.3 mm/s on average, of a range of 14."}, "notes": ["The parameters are for atoms at rest. Velocities are for the γ ray of 21.54 keV. The coupling is eQVzz, for the ground level's tabulated quadrupole moment Q of +903 mb (Stone, IAEA, INDC(NDS)-0833, 2021).", "The isomer shift is against EuF₃, from the density at the nucleus by a straight line that is fitted to the measured shifts of 26 sites. It spreads the shifts of Eu(II) about half as widely again as they are measured. For Eu(III) it has held only in oxides and a fluoride. Beside Cl and Br, r²SCAN left that ion partly divalent, and its shift 4 mm/s too low. We haven't compared this nucleus's calculated couplings with measured ones.", "Spin–orbit coupling is left out, which can move the gradients at and beside Eu. In our tests it moved some heavy elements' by next to nothing, and Bi's in Bi₂Se₃ by over half.", "The gradients are those of the magnetic state, whose order, uneven filling of the orbitals or slight distortion can give a site a gradient or an asymmetry that the structure's symmetry forbids.", "The remaining notes are on the crystal's structure and ground state.", "r²SCAN can make the volume of a compound of divalent Eu 5% too small.", "r²SCAN puts europium's filled 4f states too high, so the real gap may be much wider than r²SCAN's.", "r²SCAN+rVV10 can choose the wrong magnetic order, or give one to a crystal that really has none."], "caution": "The crystal's structure or ground state is in some doubt; see the notes after the results.", "structure": {"cell": {"a": 4.42, "c": 14.713}, "sites": [["Ba", "1a", 0, 0, 0], ["Ba", "1a", 0, 0, 0.4862], ["Ba", "1b", 0.5, 0.5, 0.6841], ["Eu", "1b", 0.5, 0.5, 0.1842], ["Br", "1a", 0, 0, 0.2584], ["Br", "1a", 0, 0, 0.7667], ["Br", "1b", 0.5, 0.5, 0.4034], ["Br", "1b", 0.5, 0.5, 0.9187], ["F", "2c", 0.5, 0, 0.0978], ["F", "2c", 0.5, 0, 0.5855]], "relaxed_in": "r²SCAN+rVV10", "starting_structure": "a calculated one, made by putting other elements into a structure from the Materials Project or the Crystallography Open Database and relaxing it with the learned potential PET-OMat"}, "values": {"sites": {"Eu": {"isomer_shift_mm_per_s": -15.1, "quadrupole_coupling_mm_per_s": 7.77, "Vzz_1e21_V_per_m2": 6.18, "asymmetry": 0, "Vzz_axis": "along c"}}}, "ground_state": {"method": "r²SCAN+rVV10", "program": "dft", "energy_above_hull_meV_per_atom": 12, "magnetic_order": "ferromagnetic", "kind_of_order_is_decided_in_this_method": false}, "notes_on_the_results": {"notes": ["No hyperfine field is given, since in our tests at Eu and Gd its contact part was 3 to 8 times the whole measured field.", "The remaining notes are on the crystal's structure and ground state.", "The magnetic order is undecided, since the lowest states are too close to rank with confidence."]}, "run_times": {"this_property": ["r²SCAN+rVV10 single point with electric field gradients (12 atoms, 144 k-points, spin-polarised): 35 s on 16 vCPUs (Intel Xeon)."]}}